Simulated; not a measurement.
{"material": "amorphous Y₀.₇Ga₀.₃O₁.₅ on InAs", "family": "amorphous insulators on silicon, germanium and other cubic channels", "design": {"channel": "InAs", "host": "Y", "guest": "Ga", "share": 0.3, "nitrogen": 0}, "what": "one periodic stack of amorphous Y₀.₇Ga₀.₃O₁.₅ and InAs(001), with two interfaces", "formula": "Ga18In48Y42As40O102", "method": "A stack is periodic, with two abrupt interfaces on InAs(001), and has no native oxide, interlayer, hydrogen or fixed charge. Both of the channel's faces end in In. The insulator has just enough extra anions to take the electrons of the faces' cut bonds. The insulator was melted and quenched between the faces by the learned potential PET-MAD, with every mass set to 25 u, under restraints that keep the channel whole, its back bonds free of anions, the anions apart and the film unpolarised. Then r²SCAN relaxed it for up to about eight steps at one k-point, with the channel's inner planes held, and lined up the two sides by the potentials at their atoms. The insulator's edges are medians over 6 cells of the glass alone, which PET-MAD quenched and r²SCAN relaxed. They are from PBE0 with 1/ε∞ of exact exchange, in one snapshot of PET-MAD's zero-point and 300 K vibrations. The channel's edges are HSE06's at r²SCAN's lattice, with the valence edge raised as spin–orbit coupling raises r²SCAN's. The code is our DFT code, but for the channel's lattice and spin–orbit shift and the glass's ε∞, which are VASP's.", "check_against_measurements": {"summary": "This method failed its check, against internal photoemission from one group on 12 channels and photoemission from seven groups on silicon. Between channels, a change in the insulator's conduction edge over the channel's valence edge was 0.68 eV off (root mean square), where 0.5 was allowed and predicting no change gives 0.70. A change of insulator was 0.69 eV off for electrons, against 0.64, and 0.87 for holes, against 0.92. Without silica, both were about twice as far off as predicting no change. Against internal photoemission, the conduction edges of insulators other than silica lay 0.5 eV too low on silicon, on average, and 0.5 eV too high on germanium. Barriers for holes were 0.7 eV too high on average, and Al₂O₃'s and HfO₂'s on silicon 0.9 to 2.3 eV too high. Nine of the alloy channels weren't compared, SiGe among them. The channel's gap, which the barrier for electrons subtracts, is unchecked, as are the density, the permittivity and the bonds.", "properties": {}}, "caveats": ["The potential feels no long-range field, and it sets where the ions near the interface end up, and so the interface's dipole. Melting eight pairs again in r²SCAN moved their mean barriers by up to 0.7 eV, and the standard errors leave that out.", "A stack has a gap if r²SCAN gives it over 0.3 eV at its one k-point. The others are averaged in, and the mean is unsound if they are the majority.", "By our own rule, a cell is partly crystallised if its cations' strongest Bragg peak is over half a perfect crystal's. Glassy ones have 0.15 to 0.4 of it, and some lie between.", "The hybrid's gaps of these glasses can miss those of real films by about 2 eV either way. Silica's is 9.9 eV against a measured 8.9 (Afanas'ev and Stesmans, 2000)."], "this_stack": {"electron_barrier_ev": 2.833, "hole_barrier_ev": 2.463, "r2scan_gap_at_one_k_point_ev": 1.247}, "mean_of_all_stacks": {"electron_barrier_ev": 2.841, "hole_barrier_ev": 2.455, "percent_with_a_gap": 100.0}, "partly_crystallised": false, "strongest_bragg_peak_of_the_cations": 0.272, "mean_atom_of_the_channel_faces": {"bonds_to_insulator_anions": 2.25, "bonds_to_insulator_cations": 0.125, "bonds_along_the_face": 0.0, "share_with_under_four_bonds": 0.0}, "largest_force_left_ev_angstrom": 0.046, "quench_ps": 13.8, "structure_from_learned_potential": {"lattice_angstrom": [[12.219, 0.0, 0.0], [0.0, 12.219, 0.0], [0.0, 0.0, 33.576]], "sites_fractional": [["In", 0.9753, 0.9971, 0.4456], ["In", 0.2682, 0.2445, 0.4703], ["In", 0.021, 0.5028, 0.4653], ["In", 0.2574, 0.7707, 0.467], ["In", 0.4979, 0.9872, 0.4454], ["In", 0.7354, 0.3237, 0.464], ["In", 0.4851, 0.4577, 0.4524], ["In", 0.7503, 0.7695, 0.4469], ["As", 0.1313, 0.3634, 0.4181], ["As", 0.3709, 0.1297, 0.4125], ["As", 0.1285, 0.8735, 0.4128], ["As", 0.3672, 0.6204, 0.4174], ["As", 0.6248, 0.3748, 0.4016], ["As", 0.8534, 0.1419, 0.4113], ["As", 0.6237, 0.8735, 0.3987], ["As", 0.885, 0.6244, 0.4136], ["In", 0.9998, 0.2489, 0.3667], ["In", 0.2491, 0.0004, 0.3648], ["In", 0.0012, 0.7497, 0.3648], ["In", 0.2476, 0.4956, 0.3676], ["In", 0.4946, 0.2425, 0.3621], ["In", 0.7574, 0.0082, 0.3615], ["In", 0.4882, 0.7354, 0.3642], ["In", 0.7588, 0.5098, 0.3634], ["As", 0.125, 0.125, 0.3184], ["As", 0.375, 0.375, 0.3184], ["As", 0.125, 0.625, 0.3184], ["As", 0.375, 0.875, 0.3184], ["As", 0.625, 0.125, 0.3184], ["As", 0.875, 0.375, 0.3184], ["As", 0.625, 0.625, 0.3184], ["As", 0.875, 0.875, 0.3184], ["In", 0.0, 0.0, 0.2729], ["In", 0.25, 0.25, 0.2729], ["In", 0.0, 0.5, 0.2729], ["In", 0.25, 0.75, 0.2729], ["In", 0.5, 0.0, 0.2729], ["In", 0.75, 0.25, 0.2729], ["In", 0.5, 0.5, 0.2729], ["In", 0.75, 0.75, 0.2729], ["As", 0.125, 0.375, 0.2274], ["As", 0.375, 0.125, 0.2274], ["As", 0.125, 0.875, 0.2274], ["As", 0.375, 0.625, 0.2274], ["As", 0.625, 0.375, 0.2274], ["As", 0.875, 0.125, 0.2274], ["As", 0.625, 0.875, 0.2274], ["As", 0.875, 0.625, 0.2274], ["In", 0.0, 0.25, 0.182], ["In", 0.25, 0.0, 0.182], ["In", 0.0, 0.75, 0.182], ["In", 0.25, 0.5, 0.182], ["In", 0.5, 0.25, 0.182], ["In", 0.75, 0.0, 0.182], ["In", 0.5, 0.75, 0.182], ["In", 0.75, 0.5, 0.182], ["As", 0.125, 0.125, 0.1365], ["As", 0.375, 0.375, 0.1365], ["As", 0.125, 0.625, 0.1365], ["As", 0.375, 0.875, 0.1365], ["As", 0.625, 0.125, 0.1365], ["As", 0.875, 0.375, 0.1365], ["As", 0.625, 0.625, 0.1365], ["As", 0.875, 0.875, 0.1365], ["In", 0.0012, 0.9977, 0.0916], ["In", 0.2545, 0.2475, 0.0925], ["In", 0.0032, 0.4996, 0.0895], ["In", 0.2519, 0.7479, 0.0899], ["In", 0.4978, 0.0013, 0.0898], ["In", 0.7469, 0.2554, 0.0907], ["In", 0.5003, 0.5011, 0.0887], ["In", 0.7516, 0.7514, 0.0913], ["As", 0.1444, 0.3783, 0.0461], ["As", 0.3726, 0.1292, 0.0422], ["As", 0.1349, 0.8847, 0.0454], ["As", 0.3759, 0.63, 0.0398], ["As", 0.6225, 0.3721, 0.0429], ["As", 0.8825, 0.1321, 0.0483], ["As", 0.6303, 0.8794, 0.0452], ["As", 0.8861, 0.6391, 0.0432], ["In", 0.02, 0.2456, 0.0045], ["In", 0.2254, 0.034, 0.9967], ["In", 0.0293, 0.7556, 0.9979], ["In", 0.3005, 0.4591, 0.9969], ["In", 0.502, 0.2347, 0.992], ["In", 0.7458, 0.0244, 0.0045], ["In", 0.5137, 0.757, 0.9972], ["In", 0.7303, 0.5328, 0.0076], ["Y", 0.1884, 0.6716, 0.6561], ["Ga", 0.5341, 0.6459, 0.8551], ["Y", 0.3788, 0.1295, 0.801], ["Y", 0.2053, 0.5528, 0.5388], ["Ga", 0.5129, 0.7078, 0.7556], ["O", 0.0835, 0.4213, 0.52], ["O", 0.7555, 0.2517, 0.7353], ["O", 0.7388, 0.9192, 0.7139], ["O", 0.1094, 0.4622, 0.7991], ["Y", 0.8887, 0.7884, 0.8201], ["O", 0.6498, 0.4173, 0.8074], ["O", 0.3186, 0.5233, 0.8233], ["O", 0.4657, 0.9945, 0.5783], ["Y", 0.7736, 0.0411, 0.5099], ["Ga", 0.8511, 0.8744, 0.9237], ["O", 0.4293, 0.5932, 0.893], ["O", 0.3995, 0.0648, 0.7201], ["O", 0.9575, 0.8631, 0.5672], ["Y", 0.0742, 0.4876, 0.9384], ["Y", 0.0801, 0.7431, 0.8967], ["O", 0.6509, 0.5834, 0.8824], ["O", 0.1085, 0.0466, 0.5833], ["Ga", 0.7744, 0.2764, 0.5904], ["O", 0.3948, 0.3495, 0.4891], ["O", 0.2939, 0.4074, 0.7584], ["Y", 0.1925, 0.3813, 0.7007], ["O", 0.9284, 0.6252, 0.902], ["Y", 0.6496, 0.1264, 0.9173], ["O", 0.5632, 0.929, 0.6537], ["Ga", 0.2102, 0.7927, 0.5574], ["O", 0.1575, 0.9199, 0.8738], ["Y", 0.8702, 0.2503, 0.8633], ["Ga", 0.7806, 0.6214, 0.9065], ["O", 0.4036, 0.8664, 0.4741], ["Y", 0.3444, 0.8978, 0.8942], ["O", 0.7937, 0.2457, 0.9239], ["O", 0.1307, 0.963, 0.711], ["O", 0.8626, 0.433, 0.4843], ["O", 0.9901, 0.8618, 0.9493], ["O", 0.1471, 0.5563, 0.8836], ["Y", 0.9164, 0.3029, 0.7573], ["Y", 0.9444, 0.5814, 0.7132], ["Y", 0.5953, 0.0854, 0.6063], ["Y", 0.2323, 0.597, 0.7667], ["O", 0.8875, 0.7513, 0.7365], ["O", 0.406, 0.0012, 0.8432], ["Y", 0.9733, 0.7716, 0.5128], ["O", 0.6119, 0.9786, 0.4935], ["Y", 0.9405, 0.3134, 0.5299], ["O", 0.1401, 0.8751, 0.5166], ["O", 0.2919, 0.8164, 0.6699], ["Y", 0.9403, 0.9045, 0.6958], ["O", 0.6625, 0.7052, 0.4952], ["Y", 0.1528, 0.8681, 0.8124], ["O", 0.2667, 0.8896, 0.592], ["Ga", 0.2376, 0.3885, 0.8111], ["O", 0.9538, 0.398, 0.8955], ["Y", 0.2966, 0.3628, 0.6146], ["O", 0.4402, 0.3911, 0.9684], ["Ga", 0.5812, 0.6483, 0.5987], ["O", 0.9883, 0.9317, 0.7953], ["Y", 0.9159, 0.7315, 0.609], ["Y", 0.5345, 0.8245, 0.5155], ["O", 0.0527, 0.714, 0.8297], ["O", 0.7199, 0.8365, 0.7997], ["O", 0.2933, 0.5168, 0.6567], ["O", 0.5234, 0.7928, 0.8643], ["Ga", 0.1424, 0.0873, 0.743], ["O", 0.8814, 0.3817, 0.8176], ["O", 0.3597, 0.3062, 0.6722], ["O", 0.7274, 0.6824, 0.6152], ["O", 0.2053, 0.1981, 0.7143], ["O", 0.6408, 0.7089, 0.724], ["O", 0.2971, 0.075, 0.6417], ["O", 0.0498, 0.8, 0.6561], ["Y", 0.9136, 0.0125, 0.5983], ["Ga", 0.5804, 0.335, 0.8475], ["O", 0.0988, 0.6449, 0.4896], ["Y", 0.5488, 0.5068, 0.932], ["Y", 0.4682, 0.5276, 0.6792], ["O", 0.4091, 0.6078, 0.7368], ["O", 0.6361, 0.1355, 0.9828], ["Y", 0.3543, 0.3002, 0.9078], ["O", 0.9838, 0.0604, 0.6574], ["Ga", 0.6064, 0.8442, 0.9082], ["O", 0.6002, 0.1519, 0.669], ["O", 0.2427, 0.7721, 0.7692], ["O", 0.4809, 0.8551, 0.7583], ["O", 0.755, 0.4947, 0.9439], ["O", 0.2642, 0.7466, 0.8729], ["O", 0.6317, 0.9742, 0.8821], ["Y", 0.1581, 0.9594, 0.6428], ["O", 0.2286, 0.3988, 0.9441], ["O", 0.738, 0.7686, 0.9213], ["Y", 0.6781, 0.7968, 0.6636], ["O", 0.2373, 0.0195, 0.7801], ["O", 0.8401, 0.8716, 0.6421], ["O", 0.2249, 0.1238, 0.514], ["O", 0.5397, 0.41, 0.7227], ["O", 0.911, 0.2064, 0.5859], ["Ga", 0.7795, 0.4897, 0.7976], ["O", 0.5149, 0.7626, 0.5735], ["O", 0.1488, 0.6734, 0.5868], ["O", 0.1077, 0.6539, 0.9589], ["O", 0.8383, 0.1527, 0.8066], ["Ga", 0.2899, 0.5996, 0.8701], ["O", 0.8371, 0.4789, 0.7471], ["O", 0.6772, 0.2241, 0.8575], ["O", 0.4908, 0.8425, 0.9437], ["O", 0.6155, 0.5277, 0.5694], ["O", 0.6006, 0.6188, 0.9801], ["Y", 0.3146, 0.0864, 0.5746], ["O", 0.0967, 0.1283, 0.9695], ["Y", 0.6738, 0.2045, 0.7889], ["O", 0.0318, 0.1555, 0.7699], ["O", 0.6145, 0.4266, 0.4963], ["O", 0.5351, 0.6231, 0.8017], ["Ga", 0.109, 0.0265, 0.5287], ["O", 0.4951, 0.2761, 0.8056], ["O", 0.135, 0.328, 0.6353], ["Y", 0.3109, 0.8957, 0.7303], ["Y", 0.655, 0.3153, 0.6859], ["Ga", 0.3324, 0.1626, 0.6851], ["Ga", 0.744, 0.7996, 0.7481], ["Y", 0.4736, 0.4521, 0.7772], ["Y", 0.4268, 0.8519, 0.6213], ["Y", 0.4992, 0.373, 0.5487], ["O", 0.86, 0.8828, 0.4766], ["Y", 0.9923, 0.5242, 0.8439], ["O", 0.6302, 0.254, 0.582], ["O", 0.2451, 0.976, 0.9406], ["Y", 0.769, 0.5004, 0.6218], ["O", 0.3475, 0.47, 0.5651], ["O", 0.0105, 0.3514, 0.7054], ["O", 0.8827, 0.6507, 0.5461], ["O", 0.9962, 0.1165, 0.8641], ["O", 0.7463, 0.034, 0.5735], ["O", 0.8373, 0.6097, 0.8223], ["Y", 0.5665, 0.925, 0.8194], ["O", 0.9785, 0.0657, 0.5052], ["O", 0.1282, 0.5802, 0.7123], ["O", 0.3938, 0.2433, 0.5792], ["O", 0.5682, 0.0681, 0.7788], ["O", 0.7841, 0.9943, 0.9449], ["Y", 0.9844, 0.2504, 0.6501], ["O", 0.4679, 0.1823, 0.931], ["O", 0.501, 0.3818, 0.8878], ["O", 0.2983, 0.7089, 0.5238], ["O", 0.9528, 0.3855, 0.9777], ["Y", 0.0681, 0.0181, 0.9142], ["Ga", 0.9668, 0.0734, 0.8111], ["Y", 0.7453, 0.551, 0.522], ["O", 0.2839, 0.2735, 0.8421], ["O", 0.7907, 0.2179, 0.5065], ["Y", 0.5771, 0.0225, 0.7118], ["O", 0.6176, 0.4654, 0.6503], ["O", 0.5141, 0.6875, 0.647], ["O", 0.8203, 0.4096, 0.5658], ["Ga", 0.8514, 0.3755, 0.9379], ["O", 0.9232, 0.8685, 0.8766], ["O", 0.9088, 0.5831, 0.6514], ["O", 0.807, 0.3231, 0.6439]]}, "structure_after_r2scan": {"lattice_angstrom": [[12.219, 0.0, 0.0], [0.0, 12.219, 0.0], [0.0, 0.0, 33.576]], "sites_fractional": [["In", 0.9693, 0.9928, 0.4461], ["In", 0.2607, 0.2418, 0.4711], ["In", 0.0097, 0.5028, 0.4658], ["In", 0.255, 0.7762, 0.4683], ["In", 0.4935, 0.9857, 0.4452], ["In", 0.7276, 0.3287, 0.4651], ["In", 0.4781, 0.4562, 0.4527], ["In", 0.7376, 0.7713, 0.4501], ["As", 0.1259, 0.364, 0.4188], ["As", 0.3666, 0.1294, 0.4126], ["As", 0.1257, 0.8733, 0.4131], ["As", 0.3636, 0.6211, 0.4185], ["As", 0.62, 0.3763, 0.4016], ["As", 0.852, 0.1406, 0.4114], ["As", 0.6194, 0.8728, 0.3986], ["As", 0.876, 0.6269, 0.4149], ["In", 0.9986, 0.2471, 0.3672], ["In", 0.2472, 0.9991, 0.3651], ["In", 0.998, 0.7475, 0.3659], ["In", 0.2454, 0.4944, 0.3686], ["In", 0.493, 0.2406, 0.3627], ["In", 0.7556, 0.0064, 0.3621], ["In", 0.4862, 0.733, 0.3648], ["In", 0.7572, 0.5091, 0.364], ["As", 0.125, 0.125, 0.3184], ["As", 0.375, 0.375, 0.3184], ["As", 0.125, 0.625, 0.3184], ["As", 0.375, 0.875, 0.3184], ["As", 0.625, 0.125, 0.3184], ["As", 0.875, 0.375, 0.3184], ["As", 0.625, 0.625, 0.3184], ["As", 0.875, 0.875, 0.3184], ["In", 0.0, 0.0, 0.2729], ["In", 0.25, 0.25, 0.2729], ["In", 0.0, 0.5, 0.2729], ["In", 0.25, 0.75, 0.2729], ["In", 0.5, 0.0, 0.2729], ["In", 0.75, 0.25, 0.2729], ["In", 0.5, 0.5, 0.2729], ["In", 0.75, 0.75, 0.2729], ["As", 0.125, 0.375, 0.2274], ["As", 0.375, 0.125, 0.2274], ["As", 0.125, 0.875, 0.2274], ["As", 0.375, 0.625, 0.2274], ["As", 0.625, 0.375, 0.2274], ["As", 0.875, 0.125, 0.2274], ["As", 0.625, 0.875, 0.2274], ["As", 0.875, 0.625, 0.2274], ["In", 0.0, 0.25, 0.182], ["In", 0.25, 0.0, 0.182], ["In", 0.0, 0.75, 0.182], ["In", 0.25, 0.5, 0.182], ["In", 0.5, 0.25, 0.182], ["In", 0.75, 0.0, 0.182], ["In", 0.5, 0.75, 0.182], ["In", 0.75, 0.5, 0.182], ["As", 0.125, 0.125, 0.1365], ["As", 0.375, 0.375, 0.1365], ["As", 0.125, 0.625, 0.1365], ["As", 0.375, 0.875, 0.1365], ["As", 0.625, 0.125, 0.1365], ["As", 0.875, 0.375, 0.1365], ["As", 0.625, 0.625, 0.1365], ["As", 0.875, 0.875, 0.1365], ["In", 0.0009, 0.998, 0.0912], ["In", 0.2528, 0.2485, 0.0921], ["In", 0.0004, 0.5017, 0.0891], ["In", 0.2504, 0.7488, 0.0895], ["In", 0.4978, 0.0012, 0.0894], ["In", 0.7456, 0.2563, 0.0904], ["In", 0.4985, 0.5021, 0.0882], ["In", 0.7505, 0.7521, 0.0907], ["As", 0.1399, 0.3788, 0.0461], ["As", 0.3703, 0.1284, 0.0422], ["As", 0.1329, 0.8845, 0.0443], ["As", 0.3708, 0.6277, 0.0393], ["As", 0.6181, 0.3702, 0.0423], ["As", 0.8801, 0.1314, 0.0481], ["As", 0.6287, 0.8792, 0.0443], ["As", 0.8815, 0.6384, 0.0419], ["In", 0.0162, 0.2459, 0.0044], ["In", 0.224, 0.0341, 0.9957], ["In", 0.0227, 0.7577, 0.9967], ["In", 0.2937, 0.4564, 0.9963], ["In", 0.4957, 0.2333, 0.9905], ["In", 0.7429, 0.0258, 0.0034], ["In", 0.5081, 0.7558, 0.9973], ["In", 0.7237, 0.5311, 0.0069], ["Y", 0.176, 0.6619, 0.6563], ["Ga", 0.5235, 0.6414, 0.8552], ["Y", 0.3747, 0.1177, 0.7972], ["Y", 0.1963, 0.5474, 0.5387], ["Ga", 0.5013, 0.7004, 0.7557], ["O", 0.0758, 0.4171, 0.5196], ["O", 0.7426, 0.2369, 0.7351], ["O", 0.7265, 0.9123, 0.7134], ["O", 0.0989, 0.4591, 0.7981], ["Y", 0.8808, 0.7824, 0.8181], ["O", 0.6394, 0.4103, 0.8069], ["O", 0.3089, 0.5184, 0.8224], ["O", 0.4621, 0.9787, 0.5733], ["Y", 0.7689, 0.0443, 0.5102], ["Ga", 0.8419, 0.8732, 0.9226], ["O", 0.4173, 0.5911, 0.8932], ["O", 0.3912, 0.0608, 0.722], ["O", 0.9514, 0.8593, 0.5684], ["Y", 0.067, 0.4868, 0.9374], ["Y", 0.0673, 0.7407, 0.8954], ["O", 0.642, 0.5827, 0.8826], ["O", 0.1035, 0.0432, 0.5838], ["Ga", 0.7649, 0.2725, 0.5912], ["O", 0.3904, 0.3438, 0.4885], ["O", 0.2829, 0.3973, 0.7583], ["Y", 0.1823, 0.3716, 0.7007], ["O", 0.9172, 0.6213, 0.9005], ["Y", 0.642, 0.1228, 0.9168], ["O", 0.5508, 0.9228, 0.6538], ["Ga", 0.2005, 0.7861, 0.5575], ["O", 0.145, 0.9127, 0.8751], ["Y", 0.8632, 0.2453, 0.8635], ["Ga", 0.7703, 0.6202, 0.9078], ["O", 0.3998, 0.8711, 0.4776], ["Y", 0.3356, 0.8922, 0.8933], ["O", 0.7879, 0.2429, 0.9241], ["O", 0.1191, 0.9548, 0.7101], ["O", 0.8522, 0.438, 0.4863], ["O", 0.9819, 0.8628, 0.9481], ["O", 0.1371, 0.555, 0.8825], ["Y", 0.904, 0.2921, 0.7569], ["Y", 0.9326, 0.5744, 0.7146], ["Y", 0.5793, 0.0854, 0.6048], ["Y", 0.2199, 0.591, 0.7664], ["O", 0.8758, 0.7454, 0.7358], ["O", 0.394, 0.9907, 0.8409], ["Y", 0.9648, 0.7689, 0.5135], ["O", 0.6084, 0.9894, 0.4926], ["Y", 0.9308, 0.3163, 0.5314], ["O", 0.133, 0.8718, 0.5168], ["O", 0.2796, 0.8069, 0.6697], ["Y", 0.9319, 0.8963, 0.6958], ["O", 0.6555, 0.7158, 0.5004], ["Y", 0.148, 0.861, 0.8131], ["O", 0.2587, 0.8834, 0.5915], ["Ga", 0.226, 0.3841, 0.8111], ["O", 0.9465, 0.3945, 0.8946], ["Y", 0.2867, 0.3514, 0.6142], ["O", 0.4334, 0.3903, 0.9684], ["Ga", 0.5669, 0.6397, 0.5998], ["O", 0.9822, 0.9258, 0.7951], ["Y", 0.9047, 0.7255, 0.6094], ["Y", 0.5256, 0.8456, 0.5228], ["O", 0.0439, 0.7086, 0.8283], ["O", 0.7106, 0.8318, 0.7992], ["O", 0.2812, 0.5052, 0.6566], ["O", 0.513, 0.7882, 0.8648], ["Ga", 0.131, 0.0786, 0.7424], ["O", 0.8716, 0.3749, 0.8167], ["O", 0.3486, 0.2956, 0.6717], ["O", 0.7145, 0.6752, 0.615], ["O", 0.192, 0.1858, 0.7113], ["O", 0.6291, 0.7025, 0.7239], ["O", 0.2976, 0.0581, 0.6415], ["O", 0.0398, 0.793, 0.6555], ["Y", 0.8999, 0.0055, 0.599], ["Ga", 0.5714, 0.3293, 0.8476], ["O", 0.086, 0.6417, 0.4908], ["Y", 0.5385, 0.5062, 0.9319], ["Y", 0.4546, 0.5189, 0.6801], ["O", 0.3972, 0.6004, 0.737], ["O", 0.63, 0.134, 0.9823], ["Y", 0.3453, 0.2995, 0.9065], ["O", 0.9735, 0.0519, 0.6568], ["Ga", 0.5967, 0.841, 0.9084], ["O", 0.5886, 0.1466, 0.6676], ["O", 0.2303, 0.7654, 0.7676], ["O", 0.4692, 0.8477, 0.7583], ["O", 0.7482, 0.4923, 0.9438], ["O", 0.2546, 0.7451, 0.8681], ["O", 0.6211, 0.9701, 0.8817], ["Y", 0.1479, 0.951, 0.6423], ["O", 0.222, 0.3992, 0.9432], ["O", 0.7286, 0.767, 0.9227], ["Y", 0.6668, 0.7907, 0.6635], ["O", 0.2272, 0.0111, 0.7789], ["O", 0.8291, 0.8652, 0.642], ["O", 0.2185, 0.1191, 0.5142], ["O", 0.526, 0.4012, 0.7234], ["O", 0.9002, 0.2011, 0.5858], ["Ga", 0.7694, 0.4811, 0.796], ["O", 0.4983, 0.7517, 0.5747], ["O", 0.1408, 0.6667, 0.587], ["O", 0.0977, 0.6546, 0.9574], ["O", 0.8306, 0.1464, 0.8067], ["Ga", 0.2794, 0.5976, 0.8685], ["O", 0.8227, 0.4656, 0.7447], ["O", 0.6699, 0.2201, 0.8579], ["O", 0.4809, 0.839, 0.9437], ["O", 0.6026, 0.5191, 0.5708], ["O", 0.5946, 0.6177, 0.9799], ["Y", 0.3076, 0.074, 0.5737], ["O", 0.0941, 0.1287, 0.9698], ["Y", 0.6646, 0.1959, 0.7901], ["O", 0.0231, 0.1486, 0.7699], ["O", 0.6053, 0.4288, 0.4966], ["O", 0.5243, 0.6173, 0.8019], ["Ga", 0.1011, 0.023, 0.5294], ["O", 0.4854, 0.2671, 0.8065], ["O", 0.1244, 0.319, 0.6347], ["Y", 0.3001, 0.8879, 0.7298], ["Y", 0.6435, 0.3085, 0.687], ["Ga", 0.3233, 0.1518, 0.6845], ["Ga", 0.732, 0.793, 0.7478], ["Y", 0.4619, 0.4446, 0.7782], ["Y", 0.4148, 0.8424, 0.6228], ["Y", 0.4914, 0.3673, 0.5488], ["O", 0.8539, 0.8822, 0.4769], ["Y", 0.9817, 0.5196, 0.8428], ["O", 0.622, 0.2497, 0.5806], ["O", 0.2405, 0.9784, 0.9392], ["Y", 0.7576, 0.4945, 0.6241], ["O", 0.3365, 0.4581, 0.5648], ["O", 0.0007, 0.3391, 0.7054], ["O", 0.8733, 0.6493, 0.547], ["O", 0.9881, 0.1112, 0.8645], ["O", 0.7333, 0.03, 0.5736], ["O", 0.8319, 0.6032, 0.8175], ["Y", 0.5566, 0.9162, 0.8192], ["O", 0.9718, 0.0606, 0.5054], ["O", 0.1162, 0.571, 0.7118], ["O", 0.3904, 0.229, 0.5801], ["O", 0.5575, 0.0608, 0.7789], ["O", 0.7769, 0.9941, 0.9437], ["Y", 0.9753, 0.2414, 0.6504], ["O", 0.4628, 0.1828, 0.9298], ["O", 0.4929, 0.3823, 0.887], ["O", 0.2866, 0.7028, 0.5233], ["O", 0.948, 0.3842, 0.977], ["Y", 0.0629, 0.0173, 0.9152], ["Ga", 0.9595, 0.0668, 0.8116], ["Y", 0.7316, 0.5549, 0.5246], ["O", 0.2719, 0.2744, 0.8438], ["O", 0.786, 0.2203, 0.5062], ["Y", 0.5695, 0.0184, 0.7112], ["O", 0.6056, 0.4592, 0.6517], ["O", 0.5013, 0.6797, 0.6484], ["O", 0.8108, 0.408, 0.5679], ["Ga", 0.8454, 0.3734, 0.9375], ["O", 0.9105, 0.858, 0.8753], ["O", 0.8965, 0.5799, 0.653], ["O", 0.7952, 0.316, 0.6448]]}, "definitions": "The barrier for holes is the channel's valence edge less the insulator's, and that for electrons is the insulator's conduction edge less the channel's. By our own rule, the glass's valence edge passes over one filled level for every 20 anions, which in oxides usually puts it 0.2 to 0.7 eV under the highest, and with nitrogen can put it further. Its conduction edge passes over up to as many empty levels that are spread over fewer than ten atoms.", "run_times": ["r²SCAN and HSE06 on the channel's crystal in our DFT code (8 atoms): 52 s on 16 vCPUs (AMD EPYC).", "melt, quench and vibrations of the glass with PET-MAD, 6 runs (100 atoms): 1,458 to 2,044 s each on 4 vCPUs (AMD EPYC).", "r²SCAN relaxation of the glass in our DFT code, 6 runs (100 atoms): 153 to 437 s each on 16 vCPUs (AMD EPYC, Intel Xeon).", "levels of the glass in our DFT code, once with HSE06 and twice with dielectric-dependent PBE0, 6 runs (100 atoms): 248 to 917 s each on 16 vCPUs (AMD EPYC, Intel Xeon).", "melt and quench of the insulator on the channel with PET-MAD, 10 runs (250 atoms): 782 to 4,488 s each on 16 vCPUs (AMD EPYC, Intel Xeon).", "r²SCAN relaxation of the stack in our DFT code, 10 runs (250 atoms): 292 to 782 s each on 16 vCPUs (AMD EPYC, Intel Xeon)."]}